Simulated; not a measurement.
{"formula": "Sr3Rh4Ga4", "space_group": "I-43m", "property": "electric field gradients and quadrupole couplings", "method": {"name": "r²SCAN", "program": "dft", "known_error": "In our tests on 74 crystals, 83 quadrupole couplings of various elements lay typically 10% from the measured ones, and within 25% four times in five, though small ones can be far off."}, "notes": ["The gradients are for atoms at rest. Vzz is the tensor's principal value of largest size. A coupling is the size of eQVzz/h, for the isotope's tabulated quadrupole moment Q (Stone, IAEA, INDC(NDS)-0833, 2021)."], "caution": "Some of these results are doubtful; see the notes after them.", "structure": {"cell": {"a": 7.742}, "sites": [["Sr", "6b", 0, 0.5, 0.5], ["Rh", "8c", 0.1296, 0.1296, 0.1296], ["Ga", "8c", 0.3114, 0.3114, 0.3114]], "relaxed_in": "r²SCAN", "starting_structure": "a calculated one, made by putting other elements into a structure from the Materials Project or the Crystallography Open Database and relaxing it with the learned potential PET-OMat"}, "values": {"sites": {"Sr": {"Vzz_1e21_V_per_m2": -11.7, "asymmetry": 0.0, "isotope": "87Sr", "quadrupole_coupling_size_MHz": 86.4, "highest_NQR_line_MHz": 14.4}, "Rh": {"Vzz_1e21_V_per_m2": -5.02, "asymmetry": 0.0}, "Ga": {"Vzz_1e21_V_per_m2": -9.04, "asymmetry": 0.0, "Vzz_axis": "along ⟨111⟩ (towards a neighbouring Rh)", "isotope": "69Ga", "quadrupole_coupling_size_MHz": 37.4, "highest_NQR_line_MHz": 18.7}}}, "ground_state": {"method": "r²SCAN", "program": "dft", "energy_above_hull_meV_per_atom": 29, "magnetic_order": "none"}, "notes_on_the_results": {"notes": ["Among the atoms of Ga, Vzz lies along 4 different directions.", "By Löwdin's projections, Ga's p orbital along the axis of Vzz holds 0.76 electrons, and the two across it 0.71 each on average. These counts move charge from anions to cations, so they compare only between sites with like neighbours, and to about 0.03 electron. In our tests an imbalance of under 0.2 electron followed the gradient poorly.", "At Sr and Rh, a coarser mesh of k-points may change the gradient by up to a quarter, or by 0.04 × 10²¹ V/m² where it is small."]}, "run_times": {"this_property": ["r²SCAN single point with electric field gradients, 2 runs (11 atoms): 20 s (8×8×8 k-mesh) and 30 s (10×10×10 k-mesh) on 4 vCPUs (AMD EPYC).", "r²SCAN single point (11 atoms, 8×8×8 k-mesh): 28 s on 4 vCPUs (AMD EPYC).", "Together these used 5.2 vCPU-minutes."]}}